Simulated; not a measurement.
{"fragment": "AlH(CH3)", "formula": "AlCH4", "covered_by": "Me-amd*, 5 in the cell, or 3.0 a nm²", "abbreviations": {"Me-amd": "N,N'-dimethylacetamidinate, C4H9N2"}, "face": "NiAl(110)", "about": "Part of a network of reactions for the thermal atomic layer deposition of NiAl on itself. The slab was cut from the crystal at rev-vdW-DF2's lattice (a = 2.881 Å), and is 6.2 Å thick, with its lowest 50% of atoms held and Al and Ni outermost. In rev-vdW-DF2 it had the lowest surface energy of 8 endings of 5 low-index faces that aren't polar, each in its smallest cell, at chemical potentials midway between those of the film's equilibria with its two neighbouring solids. In rev-vdW-DF2's tests of this slab with Cl, CO and an adatom, a finer k-mesh than the energies' moved an energy of adsorption by up to 0.02 eV (1.2%), a wider cell (where the site was the same) by 0.01 eV (1.1%), and more held layers by 0.04 eV (2.9%), where the percentages are of those energies' mean size.", "method": "Plane-wave PAW DFT in our DFT code. rev-vdW-DF2 made the structures and vibrations, from starts that learned potentials proposed, and r²SCAN+rVV10, optB88-vdW and RPBE are single points on those structures. optB88-vdW is close kin to rev-vdW-DF2, so their agreement shows little. RPBE has no dispersion, so it binds large fragments too weakly, to the slab and to each other. A star marks what is adsorbed. Energies are electronic, with no zero-point energy unless they say so. PET-MAD ran with D3 dispersion. The slab is Al56Ni56, with its lowest 56 atoms held, in a cell of 1.64 nm² by 25 Å, with a dipole correction. Its k-mesh is 2×2 shifted for structures and 3×3 for energies, which are extrapolated from a Gaussian smearing of 0.2 eV. Each energy had a search for lower electronic states. rev-vdW-DF2's also tested for a magnet, and the other methods have spin only where it found one. In a bond or a structure the slab's atoms are marked (s) and the layer's (l), and z is from the slab's highest atom under the layer alone. Atoms count as bonded within 1.22 times the sum of their covalent radii plus 0.1 Å, and hollows of different stacking aren't told apart. Wavenumbers are with the slab held still, so by the reduced mass the stretch of a bond to one of its atoms is too low, by up to about half where that atom is much the lighter. The layer is held still too, so the stretch of a heavy atom's bond to one of its light atoms can be several times too low. The layer's copies are spectators, and whatever the equation names is added to them. Every structure has that same count, which stay whole on the slab but are arranged anew, and its energy is taken against the layer alone, as its own search arranged it, which needn't be the lowest way. What is added can squeeze the spectators into the rest of a small cell, which can cost more than on a wide face at this coverage. Only a metal atom that is added, bare or in a complex, may bond to spectators, and not if one of its ligands is their like. Any other bond to one counts as another species, and so as another step. Whether such a layer would form, or last at a process's temperature, isn't tested here.", "the_layer_alone_in_rev-vdW-DF2": {"copies_by_their_bonds": {"N to 1 Al (×2)": 3, "N to 1 Al; N to 1 Ni": 2}}, "known_errors": ["Against 9 binding energies of H, O and small molecules on Ru, Rh and Ir, derived from measurements, the mean absolute error was 0.33 eV (29% of the mean size) in rev-vdW-DF2, 0.49 (43%) in r²SCAN+rVV10, 0.33 (29%) in optB88-vdW and 0.29 (25%) in RPBE. In rev-vdW-DF2, all of them were too strong. RPBE's error is mostly that of NH₃ and two alkanes, which it binds too weakly or not at all. In rev-vdW-DF2, 7 differences between them of over 0.2 eV (0.61 on average) were 25% off, and 100% had the right sign. So rev-vdW-DF2 missed our pass mark (0.2 eV and 25%, with differences under 50% off and 85% right in sign). Trends between faces are barely tested. No measured case had a halogen, a precursor or a large ligand, or was on Mo or a compound.", "In all 26 whole reactions that were checked against tabulated enthalpies (of metal halides, carbonyls and RuO₄), all four methods put the way from the gaseous precursor to the film too far uphill, by a mean 1.6 to 1.9 eV a molecule (47% to 57% of the mean size). Their spread doesn't show this error, and how it's shared among the steps is unknown.", "That check is of clean faces. Among spectators only two values were checked, water's binding among O on Ru and CO's barrier to burning among O on Rh (with 0.44 of a layer, against the measured 0.5), and the mean absolute error was 0.18 eV (20% of the mean size) in rev-vdW-DF2, 0.33 (37%) in r²SCAN+rVV10, 0.18 (21%) in optB88-vdW and 0.27 (30%) in RPBE. These are too few for a pass.", "A lower arrangement may exist. A fragment that is no step's reactant has seldom had such a start.", "Of 161 random states and tops on covered faces, a search twice as long from another seed found one lower by over 0.1 eV for 29 (18%), by 1.12 eV at most, and only a higher one for 25. It found one for 1 of the 2 that had none.", "In 14 random cases with no spin in the narrower cells, VASP's r²SCAN+rVV10 gave the saddles' heights over their two ends within 0.008 eV of this program's on average (1.0% of their mean size), and 0.04 eV at worst."], "search": "The learned potential PET-MAD relaxed 70 starts, and then 32 changes to the lowest. Some were set aside, as it broke up (4 starts); a spectator rose out of contact with the slab (2 starts); it bonded to a spectator (1 start). Another learned potential relaxed the lowest again. DFT relaxed 4 of the proposed structures.", "reaction": "Al(solid) + CH4(g) → AlH(CH3)*", "its_energy_eV": {"covered": {"rev-vdW-DF2": -0.41, "r²SCAN+rVV10": -0.65, "optB88-vdW": -0.51, "RPBE": 0.83, "range": "1.48 eV, 247% of their mean size (0.24 eV without RPBE)", "signs": "differ, but only by RPBE's"}, "clean": {"rev-vdW-DF2": -0.49, "r²SCAN+rVV10": -0.67, "optB88-vdW": -0.54, "RPBE": -0.11}}, "rise_from_the_clean_face_eV": {"rev-vdW-DF2": 0.07, "r²SCAN+rVV10": 0.02, "optB88-vdW": 0.03, "RPBE": 0.94, "range": "0.92 eV, 347% of their mean size (0.05 eV without RPBE)", "signs": "too near zero to tell"}, "in_rev-vdW-DF2": {"bonded": "Al to 2 Al and 2 Ni; H to 1 Ni; Al to a spectator's N", "bonded_on_the_clean_face": "Al to 2 Al and 2 Ni; H to 1 Ni", "bonds_to_the_slab_Å": {"Al1–Ni(s)": [2.37, 2.49], "Al1–Al(s)": [2.72, 2.96], "H6–Ni(s)": [1.58]}, "own_bonds_Å": {"Al1–C2": 2.0, "C2–H3": 1.1, "C2–H4": 1.1, "C2–H5": 1.1, "Al1–H6": 1.83}, "bader_charge_e": 0.75, "bader_charges_e": {"Al1": 2.0, "C2": -0.67, "H3": -0.03, "H4": -0.03, "H5": -0.01, "H6": -0.51}, "work_function_eV": {"the_layer_alone": 2.57, "with_it": 2.53}, "wavenumbers_cm-1": "136 190 209 234 239 276 557 584 623 645 988 1163 1410 1417 1530 2935 3004 3019", "to_the_nearest_spectators_Å": ["Al1–N(l) 2.12", "H3–H(l) 1.98", "H3–H(l) 2.04"], "structure_Å": "Al1 0.00 0.00 1.55; C2 0.04 0.63 3.45; H3 -0.85 1.19 3.78; H4 0.16 -0.21 4.15; H5 0.91 1.30 3.59; H6 -1.62 -0.77 1.18; Al(s) -1.34 1.76 -0.42; Al(s) 1.07 -1.76 -0.22; Ni(s) 1.00 0.81 -0.45; Ni(s) -1.39 -0.74 -0.38; N(l) 0.82 -1.92 1.90; H(l) -0.62 2.86 2.74; H(l) -2.78 0.93 3.18"}, "notes": ["Some of the clean face's values are from a cell of another width."], "run_times": ["a search for a fragment's layers with the learned potential PET-MAD (232 atoms): 5,653 s on 16 vCPUs (AMD EPYC).", "anneals by molecular dynamics, and relaxations with a learned potential, and not DFT (187 atoms): 115 s on one shared H100.", "relaxations with a learned potential, and not DFT, 2 runs (187 to 193 atoms): 2 to 3 s each on one shared H100.", "rev-vdW-DF2 relaxation of a slab in our DFT code, 8 runs (187 to 193 atoms): 357 to 1,124 s each on 16 vCPUs (AMD EPYC, Intel Xeon).", "rev-vdW-DF2 single point on a slab in our DFT code, with a search for lower electronic states, 3 runs (187 to 193 atoms): 85 to 566 s each on 16 vCPUs (AMD EPYC, Intel Xeon).", "a search for a fragment's poses with the learned potential PET-MAD (118 atoms): 450 s on 16 vCPUs (Intel Xeon).", "a search for a fragment's poses among spectators with the learned potential PET-MAD (193 atoms): 1,389 s on 16 vCPUs (AMD EPYC).", "r²SCAN+rVV10 single point on a slab in our DFT code, with a search for lower electronic states, 2 runs (187 to 193 atoms): 417 to 447 s each on 16 vCPUs (AMD EPYC, Intel Xeon).", "optB88-vdW single point on a slab in our DFT code, with a search for lower electronic states, 2 runs (187 to 193 atoms): 108 to 135 s each on 16 vCPUs (AMD EPYC).", "RPBE single point on a slab in our DFT code, with a search for lower electronic states, 2 runs (187 to 193 atoms): 77 to 101 s each on 16 vCPUs (AMD EPYC).", "rev-vdW-DF2 force constants of an adsorbate by finite differences in our DFT code (193 atoms): 1,062 s on 16 vCPUs (AMD EPYC)."]}